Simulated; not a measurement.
{"formula": "Mg6MnS8", "space_group": "Fm-3m", "property": "lattice thermal conductivity", "of": {"temperature_K": 300}, "method": {"name": "the phonons' Boltzmann equation with three-phonon, four-phonon and isotope scattering but none by spins, and wave-like tunnelling between branches, on forces from r²SCAN", "program": "The DFT code, phono3py 4.13 and FourPhonon 1.3, with our own scripts for the force constants", "known_error": "In our test of r²SCAN near 300 K on 44 crystals that are bonded in three dimensions, it lay typically 13% above single crystals' measured values and 50% above polycrystals', and one in ten was off by a factor of 2. None of those was a metal or a magnet, or held hydrogen."}, "notes": ["The crystal is taken as perfectly ordered, and any mixing of its elements on one kind of site, as in a solid solution, would usually lower the conductivity, and greatly if their masses differ widely.", "The conductivity is a mean over directions, for the perfect lattice as it is at 0 K, whether or not that survives to this temperature.", "The force constants were fitted to the forces in 20 randomly displaced supercells, with Born charges found by perturbation theory with PBEsol+U, on the crystal as relaxed in that, with a U of 3.9 eV on Mn.", "The strongest bonds set the cubic forces' share, which says little of a loosely held atom.", "The carriers' medians are weighted by the heat that each mode carries, and that of the free path needn't be the product of the other two. These medians follow whichever modes still carry the heat, so more scattering can raise them.", "Branches are counted from the lowest at each wavevector.", "The phonons' mesh has 729 wavevectors, and a listed mode's share of the heat is that of all its equivalent wavevectors together. The modes nearest Γ also stand for the longer waves that the mesh misses, so their shares, and those of the lowest frequencies, depend on the mesh.", "Tunnelling between branches is in the conductivity, and is left out of the shares of the heat and of the medians.", "An element's sites are numbered in the order in which the structure lists them.", "The heat capacity and the diffusivity too are the vibrations' alone.", "Wavevectors q are in the reciprocal axes of the conventional cell.", "The remaining notes are on the crystal's structure and ground state.", "r²SCAN can choose the wrong magnetic order, or give one to a crystal that really has none."], "caution": "The crystal's structure or ground state is in some doubt; see the notes after the results.", "values": {"conductivity_W_per_m_K": 6.0, "isotopically_pure_conductivity_W_per_m_K": 6.2, "conductivity_in_100_nm_grains_W_per_m_K": 4.3, "frequency_below_which_heat_is_carried_in_100_nm_grains_cm-1": {"50%": 112, "90%": 253}, "percent_of_heat_by_the_lowest_three_branches_in_100_nm_grains": 55, "lattice_thermal_diffusivity_mm2_per_s": 3.0, "isochoric_heat_capacity_MJ_per_m3_K": 2.02, "heat_carriers": {"median_free_path_nm": 22, "median_speed_km_per_s": 3.5, "median_lifetime_ps": 6.0, "percent_of_heat_capacity_that_carries_half_the_heat": 1.3}, "frequency_below_which_heat_is_carried_cm-1": {"50%": 83, "90%": 236}, "percent_of_heat_by_frequency_cm-1": {"0 to 50": 33, "50 to 100": 25, "100 to 150": 15, "150 to 200": 9, "200 to 250": 10, "250 to 300": 4, "over 300": 3}, "percent_of_heat_by_branch": {"1": 24, "2": 20, "3": 23, "4": 2, "5": 2, "6": 1, "7 to 45": 27}, "modes_that_carry_the_most_heat": [{"branch": 3, "at": "q = (1/9, 1/9, 1/9)", "equivalent_wavevectors": 8, "frequency_cm-1": 43, "speed_km_per_s": 6.8, "lifetime_ps": 38, "percent_of_heat": 9.5}, {"branch": 1, "at": "q = (2/9, 0, 0)", "equivalent_wavevectors": 6, "frequency_cm-1": 29, "speed_km_per_s": 3.9, "lifetime_ps": 89, "percent_of_heat": 5.3}, {"branch": 2, "at": "q = (2/9, 0, 0)", "equivalent_wavevectors": 6, "frequency_cm-1": 29, "speed_km_per_s": 3.9, "lifetime_ps": 89, "percent_of_heat": 5.3}, {"branch": 1, "at": "q = (2/9, 2/9, 0)", "equivalent_wavevectors": 12, "frequency_cm-1": 41, "speed_km_per_s": 4.0, "lifetime_ps": 43, "percent_of_heat": 4.4}, {"branch": 1, "at": "q = (4/9, 2/9, 0)", "equivalent_wavevectors": 24, "frequency_cm-1": 64, "speed_km_per_s": 3.7, "lifetime_ps": 17, "percent_of_heat": 2.4}, {"branch": 3, "at": "q = (2/9, 2/9, 0)", "equivalent_wavevectors": 12, "frequency_cm-1": 68, "speed_km_per_s": 6.2, "lifetime_ps": 9.1, "percent_of_heat": 2.2}, {"branch": 1, "at": "q = (1/3, 1/9, 1/9)", "equivalent_wavevectors": 24, "frequency_cm-1": 47, "speed_km_per_s": 3.7, "lifetime_ps": 14, "percent_of_heat": 2.2}, {"branch": 3, "at": "q = (1/3, 1/9, 1/9)", "equivalent_wavevectors": 24, "frequency_cm-1": 79, "speed_km_per_s": 5.9, "lifetime_ps": 5.3, "percent_of_heat": 2.1}], "heat_capacity_weighted_anharmonic_linewidth_percent_of_frequency": 1.3, "cubic_forces_at_classical_thermal_displacements_percent_of_harmonic": 18, "four_phonon_percent_of_heat_carrying_phonons_scattering": 9, "tunnelling_percent_of_conductivity": 9}, "structure": {"cell": {"a": 10.321}, "sites": [["Mg", "24d", 0, 0.25, 0.25], ["Mn", "4a", 0, 0, 0], ["S", "8c", 0.25, 0.25, 0.25], ["S", "24e", 0.2322, 0, 0]], "relaxed_in": "r²SCAN", "starting_structure": "a calculated one, made by putting other elements into a structure from the Materials Project or the Crystallography Open Database and relaxing it with the learned potential PET-OMat"}, "ground_state": {"method": "r²SCAN", "program": "dft", "energy_above_hull_meV_per_atom": 14, "magnetic_order": "antiferromagnetic"}, "notes_on_the_results": {"notes": ["The forces are those of the antiferromagnetic state that was calculated, at 0 K. Its spins then have less symmetry than the crystal, so the fit averages the force constants over their domains, and misses the harmonic forces by 1.0%. Heat that the spins carry is left out, and so is their scattering of phonons. That scattering would lower the lattice's part, above all where the spins are disordered. In our test at 300 K, MnF₂, MnO and MnTe, and NiO and Fe₂O₃ with a U, came out at 0.7 to 1.4 times their measured conductivities, but Cr₂O₃ at 3.4 times.", "The conductivity would be 11% higher without four-phonon scattering, and unchanged in the relaxation-time approximation.", "Our own correction for the longest sound waves, which phono3py's mesh samples poorly, gives 11% of the conductivity.", "The grains' walls are taken to scatter every phonon. The conductivity in grains includes 0.56 W/(m K) of tunnelling, which was calculated again with the walls' scattering added to the modes' widths.", "Tunnelling isn't calculated again for the mean values without four-phonon scattering and with one isotope of each element, but is held at 0.55 W/(m K).", "By the fitted force constants, the lowest optical mode at Γ is 128 cm⁻¹, with 65% of its kinetic energy on Mg and 35% on S (35% on S2); and the lowest mode of the waves that double the cell, at L, is 90 cm⁻¹, moving the atoms mostly across the wavevector, with 58% of its kinetic energy on S (50% on S2), 25% on Mn and 17% on Mg. A mode can be low because its atoms are heavy, so these shares needn't show which atom is held most loosely.", "A separate calculation of its harmonic spectrum, by frozen waves, found no imaginary mode at its own wavevectors.", "The remaining notes are on the crystal's structure and ground state.", "Without a U, the gap in r²SCAN of a compound with moments on an open d shell can be several times too narrow."]}, "run_times": {"this_property": ["Drawing of randomly displaced supercells: 2 s on 4 vCPUs (AMD EPYC).", "r²SCAN single point, 24 runs (spin-polarised): from 21 s (90 atoms, 4 k-points) to 2.1 min (150 atoms, 12 k-points) on 16 vCPUs (AMD EPYC), summing to 25 min.", "PBEsol+U single point (30 atoms, 36 k-points, spin-polarised): 24 s on 4 vCPUs (AMD EPYC).", "PBEsol+U single point, 2 runs (30 atoms, spin-polarised): 10 s (72 k-points) and 17 s (128 k-points) on 16 vCPUs (AMD EPYC).", "PBEsol+U relaxation (30 atoms, 36 k-points, spin-polarised, 5 steps): 13 s on 16 vCPUs (AMD EPYC).", "PBEsol+U single point with band energies, 2 runs (30 atoms, 72 k-points, spin-polarised): 15 s (bands at 8 k-points) and 26 s (bands at 48 k-points) on 16 vCPUs (AMD EPYC).", "PBEsol+U DFPT permittivity and Born charges with their ground state (30 atoms, 72 k-points, further k-points of its own for the field's response, spin-polarised): 75 s on 16 vCPUs (AMD EPYC).", "phono3py and FourPhonon, phonon Boltzmann transport with three-phonon scattering and randomly sampled four-phonon processes, after a fit of force constants to given forces (15 atoms, 729 three-phonon q-points): 2.9 min on 16 vCPUs (Intel Xeon).", "Together these used 8.0 vCPU-hours."]}}